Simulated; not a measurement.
{"formula": "Sr2Pt3Zn6", "space_group": "P-62m", "property": "Bader charges", "method": {"name": "r²SCAN, with Bader's analysis of the density", "program": "our DFT code", "known_error": "In our tests on over 100 crystals, our DFT code's and VASP's mean charges of an element differed by 0.01 e in the median, and by about 0.3 e at most, in perchlorates, where our DFT code's match a calculation with all the electrons."}, "notes": ["Sites are numbered by element in the order of the structure's list, and are given only where an element's atoms differ by 0.05 e or more.", "A Bader charge is not an oxidation state: in a salt it's usually smaller, and in an alloy it also counts how the atoms share the space.", "Our own script averages the atoms' charges, and gives any maximum of the density on a bond between two like atoms of a non-metal or metalloid to those atoms.", "Electrons between the atoms, as in an electride, count as an atom's unless the density has a maximum there.", "The values leave out spin–orbit coupling."], "structure": {"cell": {"a": 7.73, "c": 4.178}, "sites": [["Sr", "2c", "1/3", "2/3", 0], ["Pt", "3g", 0.3744, 0, 0.5], ["Zn", "3f", 0.189, 0, 0], ["Zn", "3g", 0.712, 0, 0.5]], "relaxed_in": "r²SCAN", "starting_structure": "a calculated one from the Alexandria database"}, "values": {"mean_charges_e": {"Sr": 1.41, "Pt": -1.32, "Zn": 0.19}, "charges_of_unlike_sites_e": {"Zn1": 0.12, "Zn2": 0.26}, "mean_basin_volumes_Å3": {"Sr": 18.0, "Pt": 27.6, "Zn": 16.2}}, "ground_state": {"method": "r²SCAN", "program": "our DFT code", "energy_above_hull_meV_per_atom": 71, "magnetic_order": "none"}, "run_times": {"this_property": ["Our DFT code, r²SCAN single point with Bader charges (11 atoms, 588 k-points): 58 s on 4 vCPUs (AMD EPYC)."]}}